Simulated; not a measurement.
{"formula": "Sc2Zr8O19", "space_group": "P-4m2", "property": "Bader charges", "method": {"name": "r²SCAN, with Bader's analysis of the density", "program": "our DFT code", "known_error": "In our tests on over 100 crystals, our DFT code's and VASP's mean charges of an element differed by 0.01 e in the median, and by about 0.3 e at most, in perchlorates, where our DFT code's match a calculation with all the electrons."}, "notes": ["Sites are numbered by element in the order of the structure's list, and are given only where an element's atoms differ by 0.05 e or more.", "A Bader charge is not an oxidation state: in a salt it's usually smaller, and in an alloy it also counts how the atoms share the space.", "Our own script averages the atoms' charges, and gives any maximum of the density on a bond between two like atoms of a non-metal or metalloid to those atoms.", "The remaining notes are on the crystal's structure and ground state.", "The gap in r²SCAN is typically 20 to 30% too narrow, by our tests."], "structure": {"cell": {"a": 3.597, "c": 25.477}, "sites": [["Sc", "2g", 0, 0.5, 0.4479], ["Zr", "2g", 0, 0.5, 0.05], ["Zr", "2g", 0, 0.5, 0.2519], ["Zr", "2g", 0, 0.5, 0.6458], ["Zr", "2g", 0, 0.5, 0.8495], ["O", "1a", 0, 0, 0], ["O", "1b", 0.5, 0.5, 0], ["O", "1c", 0.5, 0.5, 0.5], ["O", "2e", 0, 0, 0.1048], ["O", "2e", 0, 0, 0.2091], ["O", "2e", 0, 0, 0.313], ["O", "2e", 0, 0, 0.4172], ["O", "2f", 0.5, 0.5, 0.0962], ["O", "2f", 0.5, 0.5, 0.1939], ["O", "2f", 0.5, 0.5, 0.2934], ["O", "2f", 0.5, 0.5, 0.3942]], "relaxed_in": "r²SCAN", "starting_structure": "a calculated one from the Alexandria database"}, "values": {"mean_charges_e": {"Sc": 2.09, "Zr": 2.71, "O": -1.36}, "charges_of_unlike_sites_e": {"O1": -1.36, "O2": -1.36, "O3": -1.46, "O4": -1.36, "O5": -1.36, "O6": -1.35, "O7": -1.36, "O8": -1.36, "O9": -1.35, "O10": -1.35, "O11": -1.34}, "mean_basin_volumes_Å3": {"Sc": 9.1, "Zr": 9.8, "O": 12.3}}, "ground_state": {"method": "r²SCAN", "program": "our DFT code", "energy_above_hull_meV_per_atom": 77, "magnetic_order": "none"}, "run_times": {"this_property": ["Our DFT code, r²SCAN single point with Bader charges (29 atoms, 128 k-points): 45 s on 4 vCPUs (AMD EPYC)."]}}